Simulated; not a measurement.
{"formula": "SrCaSi2", "space_group": "Pmc2_1", "property": "relaxed structure and formation energy", "method": {"name": "r²SCAN", "program": "dft", "known_error": "On alloys and other crystals with few anions or none in our tests, it missed measured formation enthalpies by 0.05 eV per atom and volumes by 1.5% on average. Its competing phases and elements may have used any of our builds. Put on one zero, their energies agreed within 0.13 meV per atom in nine of ten, but about one magnetic run in fifty ended in another state."}, "notes": ["A learned potential took the relaxation's first steps, and DFT finished it. No distortion of lower symmetry was looked for, except any that an order of spins or orbitals brings, so the crystal may be unstable against one.", "The hull is built from a list of measured and predicted phases of these elements, in the same method. Most of those were relaxed by a learned potential and then loosely by DFT, which in a few left the potential's cell as it was.", "The states at the Fermi level are averaged over about 0.1 eV.", "A label such as Si1 counts that element's sites, in the structure's order.", "The formation energy is relative to fcc Sr (ferromagnetic in r²SCAN, unlike the real metal; the moments lower that metal by about 8 meV per Sr atom), fcc Ca and diamond Si."], "structure": {"cell": {"a": 3.974, "b": 5.983, "c": 8.65}, "sites": [["Sr", "2a", 0, 0.1375, 0], ["Ca", "2b", 0.5, 0.3623, 0.362], ["Si", "2a", 0, 0.3697, 0.6445], ["Si", "2b", 0.5, 0.1517, 0.713]], "relaxed_in": "r²SCAN", "before_relaxation": {"source": "a calculated one from the Alexandria database", "space_group": "Pmc2_1", "cell": {"a": 3.975, "b": 6.001, "c": 8.647}, "sites": [["Sr", "2a", 0, 0.1382, 0], ["Ca", "2b", 0.5, 0.3615, 0.361], ["Si", "2a", 0, 0.37, 0.6435], ["Si", "2b", 0.5, 0.1504, 0.7127]]}}, "values": {"formation_energy_eV_per_atom": -0.553, "energy_above_hull_meV_per_atom": 25, "cohesive_energy_eV_per_atom": 3.86, "band_gap_eV": 0.0, "states_at_fermi_level_per_eV_per_atom": 0.3, "unenhanced_sommerfeld_coefficient_mJ_per_K2_per_mol_of_atoms": 0.7, "density_g_per_cm3": 2.97, "volume_Å3_per_atom": 25.71, "magnetic_order": "none", "dimensions_of_bonding": 3, "is_polar": true, "nearest_neighbours_Å": {"Si–Si": 2.45, "Ca–Si": 3.15, "Sr–Si": 3.18}, "neighbours": {"Sr": "7 Si at 3.18 to 3.37 Å, 6 Ca (2 at 3.78, 2 at 3.79 and 2 at 3.94 Å) and 2 Sr at 3.97 Å", "Ca": "7 Si at 3.15 to 3.33 Å, 6 Sr (2 at 3.78, 2 at 3.79 and 2 at 3.94 Å) and 2 Ca at 3.97 Å", "Si1": "2 Si at 2.45 Å (108° apart), 4 Ca (2 at 3.15 and 2 at 3.17 Å) and 3 Sr (1 at 3.20, 1 at 3.28 and 1 at 3.37 Å)", "Si2": "2 Si at 2.45 Å (108° apart), 3 Ca (1 at 3.18, 1 at 3.29 and 1 at 3.33 Å) and 4 Sr (2 at 3.18 and 2 at 3.22 Å)"}, "lowest_mixture_of_other_formulas": [{"formula": "CaSi", "space_group": "Cmcm", "share_of_atoms": 0.5, "formation_energy_eV_per_atom": -0.609, "structure_is_from": "the Materials Project"}, {"formula": "SrSi", "space_group": "Cmcm", "share_of_atoms": 0.5, "formation_energy_eV_per_atom": -0.547, "structure_is_from": "the Materials Project"}], "energy_above_that_mixture_meV_per_atom": 25}, "notes_on_the_results": {"notes": ["Another structure of this formula, one from OQMD in space group Amm2, lies 11 meV per atom below the crystal. That structure has a formation energy of −0.565 eV per atom and 25.8 Å³ per atom, and is listed with 4 atoms in its primitive cell. On its own mesh of k-points, that structure's gap is zero in r²SCAN.", "No moments survive from a start with parallel spins.", "It has no gap, as the valence and conduction bands overlap, by at least 0.68 eV."]}, "run_times": {"relaxation_and_ground_state": ["The learned potential PET-MAD, first guess at the structure, which DFT may not use (8 atoms): 11 s on 4 vCPUs (AMD EPYC).", "r²SCAN single point, 4 runs (8 atoms): from 7 s (168 k-points, light settings) to 16 s (432 k-points) on 4 vCPUs (AMD EPYC), summing to 50 s.", "r²SCAN relaxation, 2 runs (8 atoms, 5 steps): 9 s (200 k-points) and 16 s (432 k-points) on 16 vCPUs (AMD EPYC).", "r²SCAN single point with band energies, 2 runs (8 atoms, 210 k-points): 8 s (bands at 197 k-points) and 13 s (bands at 627 k-points) on 16 vCPUs (AMD EPYC).", "r²SCAN single point with band energies, 2 runs (8 atoms, 210 k-points): 11 s (bands at 7 k-points) and 12 s (bands at 14 k-points) on 4 vCPUs (AMD EPYC).", "Together these used 18 vCPU-minutes."]}}